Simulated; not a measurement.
{"formula": "La5Sc2Mg", "space_group": "I4mm", "property": "relaxed structure and formation energy", "method": {"name": "r²SCAN", "program": "dft", "known_error": "On alloys and other crystals with few anions or none in our tests, it missed measured formation enthalpies by 0.05 eV per atom and volumes by 1.5% on average. Its competing phases and elements may have used any of our builds. Put on one zero, their energies agreed within 0.13 meV per atom in nine of ten, but about one magnetic run in fifty ended in another state."}, "notes": ["The hull is built from a list of measured and predicted phases of these elements, in the same method. Most of those were relaxed by a learned potential and then loosely by DFT, which in a few left the potential's cell as it was.", "In our tests the cohesive energies of 22 transition metals missed by 0.4 eV per atom on average, and a compound carries its elements' errors in proportion.", "The states at the Fermi level are averaged over about 0.1 eV.", "A label such as La1 counts that element's sites, in the structure's order.", "The formation energy is relative to double hcp La, hcp Sc (ferromagnetic in r²SCAN, unlike the real metal; the moments lower that metal by about 40 meV per Sc atom) and hcp Mg.", "Our list of phases has no other structure of this formula, so none was compared."], "caution": "Some of these results are doubtful; see the notes after them.", "values": {"formation_energy_eV_per_atom": 0.049, "energy_above_hull_meV_per_atom": 89, "cohesive_energy_eV_per_atom": 3.63, "band_gap_eV": 0.0, "states_at_fermi_level_per_eV_per_atom": 0.93, "unenhanced_sommerfeld_coefficient_mJ_per_K2_per_mol_of_atoms": 2.19, "density_g_per_cm3": 5.26, "volume_Å3_per_atom": 31.9, "magnetic_order": "none", "dimensions_of_bonding": 3, "is_polar": true, "nearest_neighbours_Å": {"La–La": 3.32, "La–Mg": 3.51, "La–Sc": 3.51}, "neighbours": {"La1": "8 La (4 at 3.45 and 4 at 3.66 Å) and 4 Sc at 3.67 Å", "La2": "6 La at 3.32 to 3.98 Å, 2 Mg at 3.51 and 3.56 Å and 4 Sc (2 at 3.51 and 2 at 3.55 Å) [cuboctahedron]", "Sc": "10 La (4 at 3.51, 4 at 3.55 and 2 at 3.67 Å) and 2 Mg at 3.66 Å [cuboctahedron]", "Mg": "8 La (4 at 3.51 and 4 at 3.56 Å) and 4 Sc at 3.66 Å"}, "lowest_mixture_of_other_formulas": [{"formula": "La4Mg", "space_group": "I4/mmm", "share_of_atoms": 0.625, "formation_energy_eV_per_atom": -0.065, "structure_is_from": "the Materials Project"}, {"formula": "Sc", "share_of_atoms": 0.25}, {"formula": "La", "share_of_atoms": 0.125}], "energy_above_that_mixture_meV_per_atom": 89}, "structure": {"cell": {"a": 7.295, "c": 9.589}, "sites": [["La", "2a", 0, 0, 0], ["La", "8c", 0.2272, 0.2272, 0.2926], ["Sc", "4b", 0, 0.5, 0.0397], ["Mg", "2a", 0, 0, 0.5646]], "relaxed_in": "r²SCAN", "before_relaxation": {"source": "a calculated one from the Alexandria database", "space_group": "I4mm", "cell": {"a": 7.17, "c": 9.899}, "sites": [["La", "2a", 0, 0, 0], ["La", "8c", 0.2402, 0.2402, 0.2641], ["Sc", "4b", 0, 0.5, 0.0122], ["Mg", "2a", 0, 0, 0.522]]}}, "notes_on_the_results": {"notes": ["DFT reaches this structure both by itself and after a learned potential has taken the relaxation's first steps. No distortion of lower symmetry was looked for, except any that an order of spins or orbitals brings, so the crystal may be unstable against one.", "The crystal's relaxation moved far from the starting structure.", "No lower state came from starting with parallel or opposed spins."]}, "run_times": {"relaxation_and_ground_state": ["The learned potential PET-MAD, first guess at the structure, which DFT may not use (8 atoms): 9 s on 4 vCPUs (Intel Xeon).", "r²SCAN single point, 17 runs: from 10 s (8 atoms, 128 k-points, light settings) to 99 s (16 atoms, 64 k-points, spin-polarised, light settings) on 4 vCPUs, summing to 8.4 min.", "r²SCAN single point, 2 runs (16 atoms, 64 k-points, spin-polarised, light settings): 10 to 14 s each on 16 vCPUs (AMD EPYC).", "r²SCAN relaxation, 3 runs (8 atoms): from 20 s (144 k-points, 2 steps) to 22 s (75 k-points, 6 steps) on 4 vCPUs, summing to 63 s.", "r²SCAN single point with band energies (8 atoms, 192 k-points, bands at 106 k-points): 7 s on 16 vCPUs (AMD EPYC).", "Together these used 47 vCPU-minutes."]}}